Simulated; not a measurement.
{"material": "amorphous InGaZnO₄", "defect": "interstitial Au", "method": "These results are calculated by density functional theory, in the hybrid HSE06 unless a key names another functional. The film is modelled by 6 periodic cells, with no surface, which were chosen from 8 for a low energy and a wide gap. First the learned potential PET-MAD-S 1.6 quenched them from the melt at about 60 K/ps, with springs to keep hot anions from pairing. r²SCAN then aged each by keeping whichever of over 100 local disturbances lowered it, and r²SCAN+rVV10 relaxed it to zero stress. Plain r²SCAN then relaxed its atoms once more. Each site is a random hollow of a cell. The film only relaxes about the defect, and isn't melted or annealed with it, so an impurity that was there during growth may be bonded otherwise. The search can move the defect by a bond or more, and to another place at each charge. Our plane-wave PAW DFT code relaxed each charge at fixed volume and spin, first in r²SCAN (500 eV) from distorted starts and from the neighbouring charges' structures, and then in HSE06 (450 eV) from the best of those, at the k-point (¼, ¼, ¼), with Γ too for the band edges. Spin–orbit coupling and zero-point motion are left out. Charged cells have Kumagai and Oba's correction, and vertical levels that of Gake et al., both in our own code, with the film's dielectric constants from perturbation theory in r²SCAN, at Γ in one to three of its cells.", "known_error": "In our tests, mostly on vacancies, H and main-group guests in oxides and nitrides, a site's thermodynamic level in HSE06 moved by 0.05 eV in VASP at the same structures (root mean square), by 0.2 in a cell four times as large, and by 0.2 with 60% more starts, which moved a mean of six sites by 0.1. Most hardly moved, and a few by 1 eV or more. Those starts moved HSE06's vertical levels by 0.4 eV, and formation energies in both HSE06 and r²SCAN by 0.2, apart from two sites in Si₃N₄. Where we compared them, HSE06's gaps of such cells lay from about 1.5 eV under measured ones (SiO₂ and AlN) to about 1 over (Nb₂O₅), so whether a level near an edge is in a real film's gap isn't settled.", "check_against_measurements": "In HSE06, eleven vertical levels in amorphous oxides were 0.9 eV from measured absorption, photoemission and detrapping energies (root mean square), which misses our bar of 0.6, though an absorption also has the attraction that these leave out. The error in a change was 1.2 eV, against 2.1 for predicting none. HSE06's thermodynamic levels in two silicate glasses failed against redox potentials in melts: under 80% of pairs were in order, and changes were worse than predicting none. A melt compensates each charge and these cells don't, and the errors follow the defect's charge, by about 1 eV for each unit.", "definitions": "A level is the Fermi level at which two relaxed charges are equal in energy, whatever barrier lies between them. A vertical level keeps the atoms of its first charge, and has no attraction between electron and hole. Each method's edges are its own highest filled and lowest empty levels of the same cell with nothing added. They can be tail states, and they and the film's own traps can lie on the miscoordinated atoms that a fast quench leaves. U is the level at which a charge gains an electron less that at which it loses one. It is given only at sites where every carrier is on or beside the defect, and the spin on the Au changes in both steps with no bond between anions made or broken, so its mean needn't be the difference of the mean levels. A carrier counts as spread if under about half of it lies in a sphere of 15 atoms' volume. So small a cell can't hold a shallow, hydrogen-like state. A state with no unpaired electron is spin-restricted. Each method has its own state of each charge, which is the lowest that it found, except that one with a spread carrier has to be 0.7 eV lower to count, and one with a carrier trapped elsewhere 0.5 eV. Charges that weren't tried can be lower, as the film itself can trap further carriers. A bond is any contact within 0.45 Å of the covalent radii's sum that no third atom bridges at over 80°. Formation energies have the Fermi level at the method's own valence edge, and exchange atoms with fcc Au. They leave out what the glass itself gained, where undoing the defect shows a gain. If the Au held all the change, its formal valence would be the charge. An atom's spin or share is that in its Voronoi cell.", "charges_tried": ["+3", "+2", "+1", "0", "−1"], "site": "3 of 6", "place_angstrom": [3.87, 7.12, 8.97], "the_host_cells_atoms_by_number_of_bonds_in_r2scan": {"Ga": {"4": 9, "5": 6}, "In": {"5": 5, "6": 10}, "O": {"3": 24, "4": 36}, "Zn": {"4": 10, "5": 5}}, "structure_before_relaxing_made_from_the_r2scan_host": {"lattice_angstrom": [[11.193, -0.262, -0.136], [-0.263, 10.803, -0.078], [-0.131, -0.079, 10.673]], "positions_angstrom": {"Ga1": [0.13, 7.38, 0.63], "Ga2": [2.57, 9.74, 6.59], "Ga3": [3.86, 1.04, 4.49], "Ga4": [5.54, 6.13, 0.78], "Ga5": [6.96, 1.76, 7.5], "Ga6": [9.32, 9.32, 11.38], "Ga7": [7.17, 3.53, 2.09], "Ga8": [4.3, 9.15, 3.38], "Ga9": [9.48, 0.46, 6.67], "Ga10": [1.56, 3.1, 3.45], "Ga11": [9.74, 8.74, 3.86], "Ga12": [3.21, 8.13, 0.65], "Ga13": [6.94, 7.1, 3.56], "Ga14": [5.36, 2.3, 10.32], "Ga15": [8.97, 8.47, 6.85], "In16": [2.09, 1.77, 6.79], "In17": [7.76, 2.2, 4.61], "In18": [4.68, 3.79, 7.03], "In19": [1.55, 6.71, 3.29], "In20": [4.29, 6.9, 5.77], "In21": [10.52, 3.91, 1.05], "In22": [4.56, 4.21, 3.6], "In23": [0.8, 10.43, 9.0], "In24": [10.08, 5.67, 8.34], "In25": [3.47, 1.12, 1.37], "In26": [7.38, 5.16, 6.05], "In27": [1.71, 4.87, 6.41], "In28": [4.36, 10.01, 8.98], "In29": [6.05, 9.75, 5.97], "In30": [10.47, 2.58, 8.89], "O31": [6.67, 5.79, 10.16], "O32": [5.87, 8.57, 9.52], "O33": [6.16, 5.68, 4.44], "O34": [0.9, 1.2, 2.87], "O35": [2.98, 0.22, 8.07], "O36": [9.38, 7.53, 10.98], "O37": [10.04, 7.03, 6.79], "O38": [8.85, 4.21, 4.88], "O39": [2.71, 8.86, 9.72], "O40": [5.22, -0.16, 4.45], "O41": [5.42, 5.82, 7.2], "O42": [2.51, 4.77, 2.8], "O43": [8.6, 4.72, 1.95], "O44": [3.66, 4.84, 5.39], "O45": [9.15, 9.92, 8.02], "O46": [8.77, 7.16, 3.83], "O47": [5.62, 4.69, 1.85], "O48": [3.22, 7.77, 4.12], "O49": [0.42, 6.83, 9.6], "O50": [-0.2, 3.56, 3.12], "O51": [3.35, 2.34, 3.22], "O52": [8.77, 1.85, 7.92], "O53": [-0.13, 6.12, 1.99], "O54": [9.45, 4.27, 9.84], "O55": [0.45, 5.91, 4.91], "O56": [8.03, 5.49, 7.95], "O57": [7.86, 10.2, 0.2], "O58": [9.86, 1.55, 5.19], "O59": [4.2, 8.91, 6.79], "O60": [9.37, 9.59, 5.44], "O61": [5.9, 2.95, 8.68], "O62": [3.92, 3.08, 0.32], "O63": [7.15, 2.77, 0.35], "O64": [11.04, 4.04, 7.35], "O65": [5.83, 8.32, 4.36], "O66": [7.58, 0.6, 5.98], "O67": [0.3, 1.29, 7.91], "O68": [6.65, 3.17, 6.26], "O69": [9.58, 9.92, 2.47], "O70": [3.78, 6.37, 0.36], "O71": [10.19, 1.86, 0.18], "O72": [6.25, 0.13, 8.1], "O73": [2.97, 10.47, 2.74], "O74": [1.63, 8.0, 1.54], "O75": [8.46, 1.89, 2.61], "O76": [1.28, 3.08, 5.32], "O77": [-0.26, 9.97, 10.75], "O78": [1.03, 9.05, 7.35], "O79": [1.89, 1.07, 10.51], "O80": [2.33, 6.77, 6.89], "O81": [4.07, 2.02, 6.03], "O82": [2.71, 3.54, 7.93], "O83": [0.37, 8.59, 4.12], "O84": [4.63, 8.82, 1.57], "O85": [7.16, 8.22, 7.02], "O86": [6.14, 2.79, 3.45], "O87": [6.78, 7.31, 1.72], "O88": [5.08, 0.62, 0.07], "O89": [1.14, 3.99, 0.0], "O90": [2.34, 0.1, 5.33], "Zn91": [9.83, 5.36, 3.58], "Zn92": [2.28, 2.82, 9.67], "Zn93": [7.39, 9.79, 8.87], "Zn94": [10.49, 3.36, 5.53], "Zn95": [0.44, 1.03, 1.0], "Zn96": [2.74, 4.76, 0.84], "Zn97": [8.29, 6.26, 0.84], "Zn98": [6.44, 6.92, 8.48], "Zn99": [6.34, 9.05, 0.74], "Zn100": [7.48, 4.16, 9.4], "Zn101": [1.2, 10.24, 3.52], "Zn102": [8.39, 1.27, 0.77], "Zn103": [10.22, 1.29, 3.25], "Zn104": [0.48, 7.66, 5.94], "Zn105": [1.86, 7.53, 8.55], "Au106": [3.87, 7.12, 8.97]}}, "gap_in_hse06_ev": 2.7, "gap_in_r2scan_ev": 1.5, "levels": [{"charges": "+3/+2", "above_valence_edge_in_hse06_ev": 1.94, "below_conduction_edge_in_hse06_ev": 0.77, "above_valence_edge_in_r2scan_ev": 1.0}, {"charges": "+2/+1", "above_valence_edge_in_hse06_ev": 0.83, "below_conduction_edge_in_hse06_ev": 1.88, "above_valence_edge_in_r2scan_ev": 0.06}, {"charges": "+1/0", "above_valence_edge_in_hse06_ev": 3.37, "below_conduction_edge_in_hse06_ev": -0.67, "above_valence_edge_in_r2scan_ev": 2.36, "notes_on_hse06": ["Here it lies above the conduction edge, so charge 0 is at best metastable."]}, {"charges": "0/−1", "above_valence_edge_in_hse06_ev": 2.46, "below_conduction_edge_in_hse06_ev": 0.24, "above_valence_edge_in_r2scan_ev": 1.47, "notes_on_hse06": ["Here neither charge is the lowest anywhere in the gap."]}, {"charges": "+3/+1", "above_valence_edge_in_hse06_ev": 1.38, "below_conduction_edge_in_hse06_ev": 1.32, "above_valence_edge_in_r2scan_ev": 0.53}, {"charges": "+1/−1", "above_valence_edge_in_hse06_ev": 2.92, "below_conduction_edge_in_hse06_ev": -0.22, "above_valence_edge_in_r2scan_ev": 1.92, "notes_on_hse06": ["Here it lies above the conduction edge, so charge −1 is at best metastable."]}], "vertical_levels": [{"from_charge": "+2", "to_charge": "+3", "above_valence_edge_in_hse06_ev": -0.27, "below_conduction_edge_in_hse06_ev": 2.97, "notes_on_hse06": ["Here it lies within the valence band."]}, {"from_charge": "+2", "to_charge": "+1", "above_valence_edge_in_hse06_ev": 2.61, "below_conduction_edge_in_hse06_ev": 0.09}, {"from_charge": "0", "to_charge": "+1", "above_valence_edge_in_hse06_ev": 1.9, "below_conduction_edge_in_hse06_ev": 0.8}, {"from_charge": "−1", "to_charge": "0", "above_valence_edge_in_hse06_ev": 1.5, "below_conduction_edge_in_hse06_ev": 1.2}], "u_by_charge_in_hse06_ev": {"+2": -1.11, "+1": 2.55, "0": -0.91}, "states_in_hse06": [{"charge": "+3", "unpaired_electrons": 0, "carriers": "on or beside the defect", "lowest_of_the_charges_tried_at_fermi_levels": "below 1.38 eV", "formation_energy_in_r2scan_ev": -1.05, "correction_included_in_hse06_ev": 1.94, "bonds_of_the_added_Au": "O at 1.97, O at 1.99, O at 1.99, O at 1.99 Å", "unpaired_electrons_tried_in_either_method": [0, 2], "starts": {"HSE06": 1, "r²SCAN": 16}, "largest_force_ev_per_angstrom": 0.022, "relaxed_positions_of_atoms_that_moved_over_0.15_angstrom": {"Ga2": [2.58, 9.63, 6.46], "Ga4": [5.3, 6.51, 1.03], "Ga7": [6.93, 3.79, 2.09], "Ga9": [9.37, 0.38, 6.58], "Ga12": [2.92, 8.73, 0.87], "Ga15": [8.84, 8.42, 6.78], "In20": [4.55, 6.9, 5.66], "In22": [4.38, 4.17, 3.62], "In26": [7.62, 5.19, 6.18], "In27": [1.78, 4.86, 6.57], "O31": [5.93, 5.79, 10.07], "O33": [6.3, 5.84, 4.74], "O35": [2.97, 0.1, 7.94], "O37": [9.81, 6.9, 6.72], "O38": [8.97, 4.17, 5.02], "O39": [2.64, 9.04, 9.78], "O40": [5.13, -0.2, 4.21], "O41": [5.32, 5.81, 7.36], "O45": [9.05, 9.86, 7.92], "O46": [8.83, 7.13, 3.63], "O47": [5.49, 5.07, 2.12], "O49": [0.26, 6.85, 9.61], "O55": [0.71, 5.99, 5.15], "O56": [7.91, 5.64, 8.15], "O63": [7.02, 2.92, 0.44], "O70": [3.57, 6.3, 0.13], "O73": [2.88, 10.12, 2.21], "O74": [1.57, 7.79, 1.55], "O78": [1.11, 8.84, 7.26], "O80": [2.75, 6.33, 7.76], "O84": [4.64, 8.36, 1.52], "O85": [7.03, 8.16, 6.8], "O86": [6.08, 2.94, 3.47], "O90": [2.42, 0.04, 5.2], "Zn91": [9.93, 5.05, 3.6], "Zn93": [7.41, 10.03, 8.91], "Zn94": [10.55, 3.2, 5.7], "Zn97": [8.64, 6.5, 1.55], "Zn98": [6.62, 7.15, 8.47], "Zn100": [7.35, 4.3, 9.58], "Zn102": [8.28, 1.38, 0.87], "Zn103": [10.17, 1.15, 3.26], "Zn104": [0.22, 7.72, 5.9], "Zn105": [1.75, 7.61, 8.72], "Au106": [4.25, 5.95, 9.01]}}, {"charge": "+2", "unpaired_electrons": 1, "carriers": "on or beside the defect", "formation_energy_in_r2scan_ev": -0.05, "correction_included_in_hse06_ev": 1.11, "bonds_of_the_added_Au": "O at 2.03, O at 2.03, O at 2.20 Å", "atoms_with_most_spin": [{"atom": "Au106", "spin": 0.47}, {"atom": "O80", "spin": 0.28, "from_the_added_atom_angstrom": 2.2, "bonds": "Zn at 1.91, In at 2.10, Au at 2.20, In at 2.49 Å"}], "other_minima": [{"uncorrected_energy_over_this_in_hse06_ev": 0.07, "unpaired_electrons": 1}], "unpaired_electrons_tried_in_either_method": [1], "starts": {"HSE06": 2, "r²SCAN": 16}, "largest_force_ev_per_angstrom": 0.032, "relaxed_positions_of_atoms_that_moved_over_0.15_angstrom": {"Ga1": [0.05, 7.24, 0.7], "Ga4": [5.4, 6.46, 1.02], "Ga7": [7.05, 3.66, 2.09], "Ga12": [2.96, 8.67, 0.88], "In20": [4.48, 6.89, 5.72], "In26": [7.58, 5.17, 6.11], "In27": [1.79, 4.85, 6.54], "O31": [6.46, 5.9, 10.27], "O33": [6.24, 5.82, 4.68], "O39": [2.64, 9.01, 9.79], "O40": [5.16, -0.2, 4.23], "O41": [5.35, 5.81, 7.36], "O47": [5.57, 4.97, 2.05], "O53": [-0.18, 6.02, 2.1], "O55": [0.72, 5.99, 5.15], "O70": [3.66, 6.3, 0.25], "O73": [2.9, 10.09, 2.21], "O74": [1.56, 7.79, 1.57], "O78": [1.11, 8.9, 7.28], "O80": [2.73, 6.49, 7.45], "O84": [4.66, 8.37, 1.56], "O85": [7.09, 8.18, 6.89], "O87": [6.92, 7.44, 1.82], "O90": [2.44, 0.05, 5.2], "Zn91": [9.69, 5.37, 3.47], "Zn93": [7.4, 9.96, 8.91], "Zn98": [6.62, 7.06, 8.51], "Zn100": [7.39, 4.24, 9.52], "Zn104": [0.28, 7.73, 5.91], "Zn105": [1.78, 7.57, 8.7], "Au106": [4.19, 5.98, 9.02]}}, {"charge": "+1", "unpaired_electrons": 0, "carriers": "on or beside the defect", "lowest_of_the_charges_tried_at_fermi_levels": "above 1.38 eV", "formation_energy_in_r2scan_ev": 0.0, "correction_included_in_hse06_ev": 0.44, "bonds_of_the_added_Au": "O at 2.02, O at 2.03, Zn at 2.68 Å", "unpaired_electrons_tried_in_either_method": [0, 2], "starts": {"HSE06": 1, "r²SCAN": 16}, "largest_force_ev_per_angstrom": 0.048, "relaxed_positions_of_atoms_that_moved_over_0.15_angstrom": {"Ga4": [5.46, 6.54, 0.99], "Ga7": [6.99, 3.82, 2.03], "Ga9": [9.33, 0.39, 6.56], "Ga12": [3.01, 8.55, 0.85], "Ga13": [7.03, 7.14, 3.68], "In26": [7.56, 5.14, 6.05], "O31": [6.6, 5.94, 10.33], "O33": [6.18, 5.84, 4.71], "O40": [5.13, -0.18, 4.27], "O41": [5.1, 5.89, 7.46], "O46": [8.85, 7.07, 3.93], "O47": [5.54, 5.06, 2.04], "O48": [3.29, 7.65, 4.01], "O60": [9.25, 9.53, 5.37], "O63": [7.08, 2.88, 0.42], "O66": [7.48, 0.65, 5.87], "O67": [0.45, 1.38, 8.05], "O69": [9.74, 9.81, 2.47], "O70": [3.6, 6.43, 0.42], "O73": [2.95, 10.06, 2.22], "O74": [1.49, 7.93, 1.58], "O75": [8.49, 1.64, 2.69], "O84": [4.76, 8.43, 1.52], "O86": [6.14, 2.95, 3.4], "O87": [7.0, 7.47, 1.85], "Zn93": [7.43, 9.95, 8.9], "Zn98": [6.53, 7.03, 8.52], "Zn99": [6.46, 9.13, 0.76], "Zn100": [7.4, 4.28, 9.51], "Zn101": [1.29, 10.15, 3.4], "Zn103": [10.24, 1.09, 3.27], "Au106": [4.03, 6.07, 9.17]}}, {"charge": "0", "unpaired_electrons": 1, "carriers": "on or beside the defect", "formation_energy_in_r2scan_ev": 2.37, "bonds_of_the_added_Au": "O at 2.38, O at 2.39, Zn at 2.68 Å", "atoms_with_most_spin": [{"atom": "Au106", "spin": 0.32}, {"atom": "O70", "spin": 0.12, "from_the_added_atom_angstrom": 2.4, "bonds": "Ga at 1.84, Ga at 1.89, Zn at 2.03, Au at 2.38 Å"}, {"atom": "O41", "spin": 0.11, "from_the_added_atom_angstrom": 2.4, "bonds": "Zn at 2.01, In at 2.14, In at 2.25, Au at 2.39, In at 2.44 Å"}], "unpaired_electrons_tried_in_either_method": [1], "starts": {"HSE06": 1, "r²SCAN": 13}, "largest_force_ev_per_angstrom": 0.012, "relaxed_positions_of_atoms_that_moved_over_0.15_angstrom": {"O70": [3.79, 6.44, 0.63], "O80": [2.25, 6.81, 6.77], "Au106": [3.83, 5.74, 9.02]}}, {"charge": "−1", "unpaired_electrons": 0, "carriers": "on or beside the defect", "formation_energy_in_r2scan_ev": 3.84, "correction_included_in_hse06_ev": -0.22, "bonds_of_the_added_Au": "Zn at 2.66, Zn at 2.71, Ga at 2.74, In at 3.02, Zn at 3.02 Å", "unpaired_electrons_tried_in_either_method": [0], "starts": {"HSE06": 1, "r²SCAN": 13}, "largest_force_ev_per_angstrom": 0.017, "relaxed_positions_of_atoms_that_moved_over_0.15_angstrom": {"Ga12": [3.19, 8.27, 0.8], "O70": [3.74, 6.56, 1.22], "O74": [1.53, 8.17, 1.59], "O84": [4.64, 9.11, 1.59], "Au106": [3.78, 5.63, 9.22]}}]}